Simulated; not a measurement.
{"formula": "Ba4HfIr3O12", "space_group": "R-3m", "property": "relaxed structure and formation energy", "method": {"name": "r²SCAN", "program": "our DFT code", "known_error": "On oxides and halides in our tests, it missed measured formation enthalpies by 0.07 eV per atom and volumes by 1% on average. Its competing phases and elements may have used any of our builds. Put on one zero, their energies agreed within 0.13 meV per atom in nine of ten, but about one magnetic run in fifty ended in another state."}, "notes": ["A learned potential took the relaxation's first steps, and DFT finished it. No distortion of lower symmetry was looked for, except any that an order of spins or orbitals brings, so the crystal may be unstable against one.", "The values with spin–orbit coupling rest on a further run, with no atom moved and the spins started along c. All the others leave it out. In our tests on six compounds, our DFT code and VASP differed by 0.01 eV per atom on average in the coupling's effect on the formation energy.", "The hull is built from a list of measured and predicted phases of these elements, in the same method. Most of those were relaxed by a learned potential and then loosely by DFT, which in a few left the potential's cell as it was.", "In our tests the cohesive energies of 22 transition metals missed by 0.4 eV per atom on average, and a compound carries its elements' errors in proportion.", "The states at the Fermi level are averaged over about 0.1 eV.", "A label such as Ba1 counts that element's sites, in the structure's order.", "The formation energy is relative to bcc Ba, hcp Hf, fcc Ir and O₂ molecules.", "Our list of phases has no other structure of this formula, so none was compared.", "Without a U, r²SCAN can turn an insulating oxide or halide with moments into a metal.", "r²SCAN can give a metal moments that are too large, or that the real one lacks, and can choose the wrong order."], "caution": "Some of these results are doubtful; see the notes after them.", "structure": {"cell": {"a": 5.809, "c": 28.84}, "sites": [["Ba", "6c", 0, 0, 0.1285], ["Ba", "6c", 0, 0, 0.2867], ["Hf", "3a", 0, 0, 0], ["Ir", "3b", 0, 0, 0.5], ["Ir", "6c", 0, 0, 0.4128], ["O", "18h", 0.1586, 0.8414, 0.4569], ["O", "18h", 0.1644, 0.8356, 0.626]], "relaxed_in": "r²SCAN", "before_relaxation": {"source": "a guess, made by putting other elements into another crystal's structure, and relaxing or resizing it with learned potentials", "space_group": "R-3m", "cell": {"a": 5.823, "c": 28.705}, "sites": [["Ba", "6c", 0, 0, 0.1287], ["Ba", "6c", 0, 0, 0.287], ["Hf", "3a", 0, 0, 0], ["Ir", "3b", 0, 0, 0.5], ["Ir", "6c", 0, 0, 0.4133], ["O", "18h", 0.1598, 0.8402, 0.4568], ["O", "18h", 0.1648, 0.8352, 0.6257]]}}, "values": {"formation_energy_eV_per_atom": -2.309, "energy_above_hull_meV_per_atom": 0, "cohesive_energy_eV_per_atom": 5.81, "band_gap_eV": 0.0, "states_at_fermi_level_per_eV_per_atom": 0.32, "unenhanced_sommerfeld_coefficient_mJ_per_K2_per_mol_of_atoms": 0.76, "density_g_per_cm3": 8.84, "volume_Å3_per_atom": 14.05, "magnetic_order": "ferromagnetic", "kind_of_order_is_decided_in_this_method": false, "net_moment_μB_per_formula_unit": 0.83, "formation_energy_with_spin_orbit_eV_per_atom": -2.322, "band_gap_with_spin_orbit_eV": 0.0, "states_at_fermi_level_with_spin_orbit_per_eV_per_atom": 0.39, "dimensions_of_bonding": 3, "is_polar": false, "nearest_neighbours_Å": {"Ir–O": 2.0, "Hf–O": 2.06, "Ba–O": 2.83}, "neighbours": {"Ba1": "12 O (6 at 2.91, 3 at 2.93 and 3 at 3.05 Å) [BaO₁₂ anticuboctahedron]", "Ba2": "12 O (3 at 2.83, 6 at 2.91 and 3 at 3.01 Å) [BaO₁₂ cuboctahedron]", "Hf": "6 O at 2.06 Å [HfO₆ octahedron]", "Ir1": "6 O at 2.02 Å and 2 Ir at 2.51 Å [IrO₆ octahedron, angles 86 to 94°]", "Ir2": "6 O (3 at 2.00 and 3 at 2.04 Å) and 1 Ir at 2.51 Å [IrO₆ octahedron, angles 85 to 92°]", "O1": "2 Ir at 2.02 and 2.04 Å (76° apart) and 4 Ba (1 at 2.83, 2 at 2.91 and 1 at 2.93 Å)", "O2": "1 Ir at 2.00 Å, 1 Hf at 2.06 Å (Ir–O–Hf 179°) and 4 Ba (2 at 2.91, 1 at 3.01 and 1 at 3.05 Å)"}, "shortest_distances_of_other_pairs_Å": {"Ba–Ir": 3.49, "Ba–Hf": 3.61}, "lowest_mixture_of_other_formulas": [{"formula": "Ba3HfIr2O9", "space_group": "P6_3/mmc", "share_of_atoms": 0.75, "formation_energy_eV_per_atom": -2.458, "structure_is_by_analogy": true}, {"formula": "BaIrO3", "space_group": "Pnma", "share_of_atoms": 0.25, "formation_energy_eV_per_atom": -1.826, "structure_is_from": "our own calculations"}], "energy_above_that_mixture_meV_per_atom": -9}, "notes_on_the_results": {"notes": ["Its moments are too faint for the states to be ranked, so the kind of order isn't decided.", "Through its 12 O, Ba1 shares faces with 7 Ba, 1 Hf and 6 Ir, and corners with 9 Ba and 3 Ir. Through its 12 O, Ba2 shares faces with 7 Ba, 3 Hf and 4 Ir, and corners with 9 Ba and 3 Ir. Through its 6 O, Hf shares faces with 8 Ba, and corners with 6 Ir. Through its 6 O, Ir1 shares faces with 6 Ba and 2 Ir, and corners with 6 Ba. Through its 6 O, Ir2 shares faces with 7 Ba and 1 Ir, and corners with 3 Ba and 3 Hf.", "The BaIrO₃ in the mixture lies 11 meV per atom below a measured form, which is in space group C2/m (COD 4124001).", "The relaxed crystal is itself among the listed phases, one built by analogy with a form of Ba₄NdIr₃O₁₂.", "Its Fermi level lies about 0.2 eV below a gap of about 0.3 eV, with 1 hole between them for every 20 atoms."]}, "run_times": {"relaxation_and_ground_state": ["The learned potential PET-MAD, first guess at the structure, which DFT may not use (20 atoms): 11 s on 4 vCPUs (Intel Xeon).", "Our DFT code, r²SCAN single point, 2 runs (20 atoms): 13 s (108 k-points, light settings) and 17 s (32 k-points, spin-polarised) on 4 vCPUs (AMD EPYC).", "Our DFT code, r²SCAN single point, 8 runs (spin-polarised): from 13 s (20 atoms, 108 k-points, light settings) to 18 s (20 atoms, 392 k-points) on 16 vCPUs (AMD EPYC), summing to 2.0 min.", "Our DFT code, r²SCAN relaxation (20 atoms, 196 k-points, spin-polarised, 6 steps): 31 s on 16 vCPUs (Intel Xeon).", "Our DFT code, r²SCAN single point with band energies, 2 runs (20 atoms, 392 k-points, spin-polarised): 26 s (bands at 8 k-points) and 40 s (bands at 98 k-points) on 16 vCPUs (AMD EPYC).", "Our DFT code, r²SCAN single point with density of states (20 atoms, 64 k-points, 512-point k-mesh for the density of states, spin-polarised): 24 s on 16 vCPUs (AMD EPYC).", "Our DFT code, r²SCAN+SOC single point with density of states (20 atoms, 64 k-points, 512-point k-mesh for the density of states): 31 s on 16 vCPUs (AMD EPYC).", "Together these used 75 vCPU-minutes."]}}